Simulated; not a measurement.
{"formula": "Zr2TiAuO", "space_group": "P4/mmm", "property": "orbital make-up of the electronic states", "method": {"name": "r²SCAN, with Löwdin's projections of the states", "program": "our DFT code", "known_error": "In our tests on 61 crystals, our DFT code and VASP agreed within 0.05 eV on a centre and 1 point on a share nine times in ten, but another choice of orbitals often changes a share by 10 to 60% of itself, and typically moves a centre by 0.1 eV, or by 0.3 for an early metal's d and 0.7 for a metal's p."}, "notes": ["Our DFT code projects the states on free atoms' orbitals, made orthogonal by Löwdin's method, and our own script averages over energy, so counts and shares are approximate.", "A shell's centre is the mean energy of the middle 80% of its filled states, over all its element's atoms, and its marks are the means around their 10% and 90% points. Its count includes its share of the bonds, so a formally empty shell has one too.", "What a shell has below the lowest energy that is counted, as in the 2s bands of N, O and F, is left out, so its count can be short.", "Energies are from the Fermi level, and states are counted down to −12 eV. A shell may have gaps between its marks, so its centre is a mean and needn't be a level. Weight in a distant band can pull a mark far out, and the centre too.", "Densities of states are of both spins, and are converged to about 5%, except beside narrow peaks and in dips. Those at the Fermi level are averaged over about 0.1 eV, so beside a steep edge they take in its tail.", "The rest of the states lies in shells that aren't named, such as most elements' outer s, or in no orbital, as between the atoms. Most metals' empty p shells aren't projected on, so their neighbours' counts and shares take in part of that weight.", "These states are calculated without spin–orbit coupling, which would split Au 5d.", "The remaining notes are on the crystal's structure and ground state.", "r²SCAN can give a metal moments that are too large, or that the real one lacks, and can choose the wrong order."], "caution": "The crystal's structure or ground state is in some doubt; see the notes after the results.", "structure": {"cell": {"a": 4.467, "c": 4.088}, "sites": [["Zr", "2e", 0, 0.5, 0.5], ["Ti", "1a", 0, 0, 0], ["Au", "1c", 0.5, 0.5, 0], ["O", "1b", 0, 0, 0.5]], "relaxed_in": "r²SCAN", "starting_structure": "a calculated one from the Alexandria database"}, "values": {"filled_shells": {"Zr 4d": {"electrons_per_atom": 3.0, "centre_eV": -2.38, "lower_mark_eV": -6.9, "upper_mark_eV": -0.5}, "Ti 3d": {"electrons_per_atom": 2.8, "centre_eV": -1.68, "lower_mark_eV": -6.6, "upper_mark_eV": -0.4}, "Au 5d": {"electrons_per_atom": 9.5, "centre_eV": -5.22, "lower_mark_eV": -5.6, "upper_mark_eV": -4.4}, "O 2p": {"electrons_per_atom": 4.8, "centre_eV": -7.89, "lower_mark_eV": -8.8, "upper_mark_eV": -6.8}}, "states_at_the_fermi_level_per_eV_per_atom": 0.48, "mean_states_per_eV_per_atom_in_ranges_from_the_fermi_level": {"−1.5 to 0 eV": 0.69, "−0.3 to 0 eV": 0.41, "0 to 0.3 eV": 0.72, "0 to 1.5 eV": 0.81}, "shares_at_the_fermi_level_percent": {"Zr 4d": 63, "Ti 3d": 24, "Au 5d": 5, "O 2p": 2, "the rest": 6}, "states_at_the_fermi_level_per_eV_per_atom_of_its_element": {"Zr 4d": 0.76, "Ti 3d": 0.58, "Au 5d": 0.12, "O 2p": 0.05}}, "ground_state": {"method": "r²SCAN", "program": "our DFT code", "energy_above_hull_meV_per_atom": 45, "magnetic_order": "antiferromagnetic"}, "notes_on_the_results": {"notes": ["Within 1.5 eV of the Fermi level the density of states, per eV and atom and averaged over about 0.1 eV, is highest (0.97) at +0.35 eV. Within 1.5 eV of the Fermi level it is lowest (0.40) at −0.25 eV.", "The remaining notes are on the crystal's structure and ground state.", "In its magnetic order, a distortion strains the crystal by up to 0.2%, which is averaged out in the structure that is given."]}, "run_times": {"this_property": ["Our DFT code, r²SCAN single point with density of states (10 atoms, 288 k-points, 1,815-point k-mesh for the density of states, spin-polarised): 53 s on 16 vCPUs (AMD EPYC)."]}}